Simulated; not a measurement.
{"material": "amorphous SiO₂/largely crystalline HfO₂ with an oxide layer of 50% Lu and 50% Mo", "family": "dipole layers between amorphous silica and largely crystalline hafnia", "design": {"dopant": "Lu", "codopant": "Mo", "share": 50}, "added_cations_1e14_per_cm2": {"Lu": 3.63, "Mo": 3.63}, "method": "Learned potentials made this structure. NEP89 quenched the two films, and PET-MAD relaxed them, and then, with every mass set to 25 u, melted the middle of the stack at 5000 K, held it at 3200 K for 4.5 ps, cooled it to 1400 K in 9 ps and then to 100 K, and relaxed it. r²SCAN at 500 eV (PAW, Γ point, dipole correction) then relaxed it for up to 12 steps, towards 0.12 eV/Å. Atoms tagged 0 stayed where the potentials put them, and those tagged 2 moved as one body. The undoped stacks' and crystalline oxides' values were calculated beforehand in the DFT code, with the same PAW files. A threshold shift is the vacuum step of a blank, which is the same stack with a layer of HfO₂, less this stack's.", "check_against_measurements": "This method missed its check: for six elements, differences between mean shifts were 0.32 V off, where 0.25 was allowed and predicting no change gives 0.44. That supports a large change's direction, and not its size. The other quantities are unchecked. No measured shift was compared for Lu. No measured shift was compared for Mo.", "limits": "There is no silicon channel, gate metal or fixed charge, and the layer was put at the interface by hand. The potentials have no explicit long-range electrostatics. PET-MAD's energies favour large dipoles more than r²SCAN's do, so it probably exaggerates differences between layers. The slab's free faces can set its gap. The melt's height is fixed by an assumed volume for each oxide, which the added thickness mostly repeats.", "note": "This is one small glass. Its step scatters from glass to glass by 0.6 to 1.2 V, depending on the layer, so only the mean of many is a prediction. A state's shares are as the DFT code divides it among the atoms, and another division would give other shares.", "zero_of_the_shifts": "The blank only adds HfO₂ to HfO₂, which should shift nothing, yet its vacuum step lies 0.26 ± 0.05 V from that of the stack with no layer, for an unknown cause. So the zero of these shifts is unsure by about that much, and those from the blank were mostly more negative than the measured ones. This layer's mean shift is negative from the blank and positive from the stack with no layer, so the calculation doesn't show which way it moves a threshold.", "threshold_shift_of_all_cells_V": {"mean": -0.122, "standard_error": 0.081, "cells": 127, "mean_from_the_stack_with_no_layer": 0.147}, "r2SCAN": {"vacuum_step_hafnia_less_silica_eV": -1.415, "slab_gap_eV": 2.228, "highest_filled_state_shares": {"Si": 0.01, "O": 0.88, "Hf": 0.04, "Lu": 0.07, "Mo": 0.0}, "lowest_empty_state_shares": {"Si": 0.01, "O": 0.38, "Hf": 0.01, "Lu": 0.0, "Mo": 0.58}, "threshold_shift_V": -0.56, "largest_force_left_eV_per_angstrom": 0.045, "dopants": {"Lu": {"effective_coordination_number": 5.55, "oxygen_bond_angstrom": 2.195, "share_of_its_oxygens_on_Si": 0.29, "share_of_its_oxygens_on_Hf": 0.38}, "Mo": {"effective_coordination_number": 4.32, "oxygen_bond_angstrom": 1.81, "share_of_its_oxygens_on_Si": 0.16, "share_of_its_oxygens_on_Hf": 0.47}}, "Si_O_Si_bridges": 44, "oxygens_on_one_Si": 8, "O_O_bonds": 0}, "structure_from_the_learned_potentials": {"cell_angstrom": [10.5, 10.5, 30.0], "elements": "Si Si O O O Si O Si Si O O Si O O Si O O O O O O Si O O Si Si Si Si O O O Si O O O O Si O Si O O O O O Si O O O Si O O Si O Si O O Si O O O Si O Si O O O O O Si O Si O O O O Hf O Hf O Hf O O Hf O Hf Hf O O Hf O O O Hf O Hf O Hf O O O Hf O Hf O Hf Hf O Hf O O O O O O O O O O O O Hf O O O O Hf Hf O O Hf O O O Hf Hf Hf O Hf O O Hf O O O O O O Lu O O O O O Lu Mo O O O Lu O Mo Lu O O O O Mo Mo O O", "tags": "01101100010001111011011010111101100111011111110010010011101000001100010021211111222212222112121221111122111221211121212122121212122221222111221111111111111111111111111111", "positions_angstrom": [[5.265, 9.789, 6.287], [7.583, 5.76, 9.354], [0.905, 7.112, 13.461], [4.364, 3.748, 6.692], [8.664, 5.258, 10.476], [1.678, 6.211, 12.345], [2.082, 4.79, 7.342], [4.171, 7.804, 8.3], [0.012, 1.104, 7.014], [3.219, 9.795, 12.016], [4.382, 6.175, 8.02], [0.307, 8.926, 6.022], [2.952, 1.602, 7.497], [2.626, 5.32, 18.773], [9.163, 8.967, 11.114], [3.803, 2.465, 19.053], [9.393, 8.519, 14.448], [5.263, 8.869, 7.664], [0.01, 3.49, 11.255], [8.797, 10.426, 10.51], [6.665, 4.502, 8.812], [3.8, 8.383, 11.407], [1.8, 2.935, 9.22], [0.81, 10.486, 6.125], [6.454, 0.438, 13.709], [8.231, 9.89, 6.259], [0.21, 8.55, 13.606], [6.62, 7.356, 11.728], [2.147, 4.859, 13.033], [1.193, 1.16, 11.89], [0.596, 0.721, 8.512], [8.018, 1.124, 11.237], [7.577, 2.21, 10.11], [3.448, 6.298, 5.651], [4.139, 8.991, 5.361], [7.939, 8.272, 11.922], [2.747, 0.787, 11.591], [6.831, 0.45, 12.09], [2.056, 1.378, 8.83], [2.92, 7.136, 11.878], [9.47, 8.088, 9.814], [8.506, 8.69, 17.291], [6.605, 6.746, 10.214], [4.907, 4.216, 13.576], [10.228, 4.824, 10.403], [3.578, 2.033, 12.248], [1.498, 8.148, 5.231], [10.365, 4.466, 8.818], [0.122, 2.3, 12.294], [6.758, 9.815, 5.6], [2.825, 8.132, 7.442], [6.28, 3.131, 9.696], [8.307, 6.558, 8.111], [2.994, 7.885, 5.834], [3.888, 8.266, 9.799], [2.91, 0.685, 9.981], [4.943, 2.848, 12.616], [8.932, 0.849, 6.651], [7.784, 0.621, 14.672], [9.318, 9.075, 5.333], [3.603, 5.219, 6.912], [0.397, 2.699, 6.903], [4.455, 2.186, 7.298], [5.073, 0.924, 6.461], [5.588, 3.332, 11.187], [0.716, 5.945, 11.027], [5.297, 2.321, 8.697], [10.45, 8.149, 7.44], [1.056, 3.74, 8.012], [5.31, 8.247, 11.93], [9.045, 8.014, 8.27], [8.076, 9.159, 7.692], [1.955, 5.673, 24.709], [7.333, 4.622, 19.028], [8.95, 5.673, 24.706], [8.879, 8.656, 19.184], [10.357, 4.702, 18.97], [3.814, 5.799, 20.579], [1.969, 10.16, 17.194], [7.191, 0.647, 20.68], [8.944, 2.864, 24.765], [1.949, 0.423, 24.715], [0.201, 1.715, 24.343], [0.205, 0.461, 22.76], [8.886, 3.157, 19.49], [8.957, 9.552, 23.246], [8.955, 0.424, 24.717], [0.201, 3.187, 22.957], [3.702, 6.963, 24.341], [1.927, 1.819, 20.775], [8.895, 7.067, 20.672], [5.452, 8.113, 24.768], [7.218, 5.954, 20.662], [5.448, 0.422, 24.702], [1.939, 8.939, 19.032], [7.21, 0.456, 22.759], [1.953, 4.3, 23.238], [8.918, 4.522, 21.103], [5.488, 7.043, 20.978], [1.949, 4.81, 21.064], [5.585, 3.249, 19.402], [6.858, 6.678, 15.402], [8.948, 4.298, 23.24], [7.188, 5.709, 22.759], [0.096, 5.908, 20.613], [3.679, 0.818, 20.618], [5.046, 7.401, 17.38], [5.445, 4.303, 23.242], [1.955, 2.865, 24.766], [4.989, 5.257, 18.598], [1.952, 8.115, 24.767], [10.499, 5.028, 15.244], [3.46, 7.547, 19.664], [7.079, 9.753, 19.25], [7.207, 8.433, 22.956], [0.076, 9.885, 19.064], [5.448, 5.671, 24.72], [8.934, 9.819, 21.074], [3.69, 0.454, 22.754], [8.965, 3.259, 16.882], [5.453, 9.544, 23.238], [5.445, 2.863, 24.766], [5.414, 9.802, 21.162], [3.703, 8.43, 22.949], [6.067, 4.484, 16.101], [3.697, 1.714, 24.335], [6.708, 6.03, 17.443], [3.699, 3.177, 22.941], [6.599, 6.19, 12.871], [7.202, 6.962, 24.343], [0.205, 8.433, 22.946], [0.207, 5.71, 22.754], [7.195, 3.183, 22.947], [0.163, 0.693, 20.627], [0.205, 6.967, 24.337], [1.954, 9.551, 23.24], [3.707, 5.706, 22.758], [5.36, 8.559, 19.564], [1.946, 9.788, 20.976], [7.031, 7.259, 19.039], [7.198, 1.717, 24.337], [8.957, 8.113, 24.769], [5.432, 4.479, 21.048], [8.84, 5.951, 17.218], [0.022, 2.088, 19.083], [1.248, 3.799, 17.025], [3.851, 9.985, 19.097], [7.657, 8.848, 15.403], [10.436, 9.095, 12.088], [7.799, 4.088, 14.116], [1.294, 9.618, 14.338], [2.283, 7.594, 17.317], [5.681, 1.889, 13.704], [1.804, 3.302, 19.155], [10.068, 4.665, 16.898], [7.2, 2.059, 19.05], [5.471, 1.828, 20.889], [8.89, 1.831, 20.991], [1.966, 3.909, 14.838], [9.062, 1.74, 12.373], [6.414, 5.085, 14.408], [8.95, 2.29, 14.835], [0.668, 7.435, 19.557], [10.336, 0.992, 15.98], [5.876, 9.603, 14.318], [0.333, 2.711, 13.84], [3.484, 6.318, 17.477], [1.431, 0.367, 15.694], [2.482, 1.714, 15.274], [3.347, 5.378, 16.015]]}, "structure_after_r2SCAN": {"cell_angstrom": [10.5, 10.5, 30.0], "elements": "Si Si O O O Si O Si Si O O Si O O Si O O O O O O Si O O Si Si Si Si O O O Si O O O O Si O Si O O O O O Si O O O Si O O Si O Si O O Si O O O Si O Si O O O O O Si O Si O O O O Hf O Hf O Hf O O Hf O Hf Hf O O Hf O O O Hf O Hf O Hf O O O Hf O Hf O Hf Hf O Hf O O O O O O O O O O O O Hf O O O O Hf Hf O O Hf O O O Hf Hf Hf O Hf O O Hf O O O O O O Lu O O O O O Lu Mo O O O Lu O Mo Lu O O O O Mo Mo O O", "tags": "01101100010001111011011010111101100111011111110010010011101000001100010021211111222212222112121221111122111221211121212122121212122221222111221111111111111111111111111111", "positions_angstrom": [[5.265, 9.789, 6.287], [7.563, 5.77, 9.337], [0.883, 7.133, 13.445], [4.364, 3.748, 6.692], [8.625, 5.265, 10.468], [1.618, 6.197, 12.334], [2.082, 4.79, 7.342], [4.171, 7.804, 8.3], [0.012, 1.104, 7.014], [3.09, 9.739, 12.003], [4.382, 6.175, 8.02], [0.307, 8.926, 6.022], [2.952, 1.602, 7.497], [2.134, 5.361, 18.63], [9.089, 8.955, 11.106], [3.288, 2.504, 18.897], [9.332, 8.428, 14.505], [5.263, 8.869, 7.664], [-0.056, 3.467, 11.209], [8.706, 10.393, 10.465], [6.665, 4.502, 8.812], [3.724, 8.352, 11.394], [1.807, 2.936, 9.218], [0.81, 10.486, 6.125], [6.301, 0.442, 13.576], [8.231, 9.89, 6.259], [0.121, 8.532, 13.62], [6.542, 7.357, 11.668], [1.997, 4.82, 13.019], [1.113, 1.151, 11.879], [0.596, 0.721, 8.512], [7.92, 1.1, 11.161], [7.556, 2.224, 10.056], [3.448, 6.298, 5.651], [4.139, 8.991, 5.361], [7.857, 8.271, 11.917], [2.662, 0.743, 11.581], [6.668, 0.474, 11.954], [2.056, 1.378, 8.83], [2.901, 7.064, 11.861], [9.448, 8.075, 9.821], [7.975, 8.64, 17.185], [6.57, 6.785, 10.142], [4.716, 4.24, 13.448], [10.186, 4.824, 10.393], [3.52, 1.977, 12.208], [1.498, 8.148, 5.231], [10.365, 4.466, 8.818], [0.012, 2.277, 12.246], [6.758, 9.815, 5.6], [2.825, 8.132, 7.442], [6.262, 3.147, 9.68], [8.307, 6.558, 8.111], [2.994, 7.885, 5.834], [3.826, 8.258, 9.785], [2.875, 0.657, 9.979], [4.843, 2.856, 12.544], [8.932, 0.849, 6.651], [7.677, 0.531, 14.478], [9.318, 9.075, 5.333], [3.603, 5.219, 6.912], [0.397, 2.699, 6.903], [4.455, 2.186, 7.298], [5.073, 0.924, 6.461], [5.53, 3.341, 11.141], [0.654, 5.953, 11.019], [5.297, 2.321, 8.697], [10.45, 8.149, 7.44], [1.056, 3.74, 8.012], [5.246, 8.259, 11.882], [9.045, 8.014, 8.27], [8.076, 9.159, 7.692], [1.413, 5.706, 24.56], [6.827, 4.659, 18.868], [8.408, 5.705, 24.557], [8.376, 8.655, 19.087], [9.86, 4.721, 18.839], [3.303, 5.828, 20.432], [1.604, 10.246, 17.162], [6.663, 0.686, 20.522], [8.402, 2.896, 24.616], [1.407, 0.455, 24.566], [-0.34, 1.747, 24.194], [-0.336, 0.493, 22.611], [8.367, 3.181, 19.317], [8.415, 9.584, 23.097], [8.413, 0.456, 24.568], [-0.341, 3.22, 22.808], [3.161, 6.995, 24.192], [1.409, 1.836, 20.643], [8.376, 7.081, 20.56], [4.91, 8.145, 24.62], [6.689, 5.965, 20.52], [4.906, 0.455, 24.553], [1.423, 8.954, 18.91], [6.668, 0.488, 22.61], [1.411, 4.333, 23.089], [8.387, 4.541, 20.952], [4.962, 7.074, 20.837], [1.419, 4.832, 20.92], [5.066, 3.287, 19.227], [6.502, 6.739, 15.28], [8.406, 4.33, 23.091], [6.646, 5.742, 22.61], [-0.434, 5.922, 20.479], [3.171, 0.855, 20.477], [4.562, 7.481, 17.282], [4.904, 4.335, 23.093], [1.413, 2.897, 24.617], [4.498, 5.33, 18.48], [1.411, 8.147, 24.618], [10.124, 5.078, 15.122], [2.947, 7.572, 19.513], [6.571, 9.782, 19.11], [6.665, 8.466, 22.808], [-0.439, 9.902, 18.913], [4.906, 5.703, 24.571], [8.407, 9.846, 20.928], [3.148, 0.486, 22.605], [8.541, 3.293, 16.717], [4.911, 9.577, 23.089], [4.903, 2.895, 24.617], [4.896, 9.847, 21.018], [3.162, 8.462, 22.8], [5.736, 4.543, 16.002], [3.156, 1.746, 24.186], [6.271, 6.131, 17.305], [3.158, 3.21, 22.792], [6.494, 6.161, 12.761], [6.66, 6.995, 24.194], [-0.336, 8.466, 22.798], [-0.335, 5.743, 22.605], [6.653, 3.215, 22.798], [-0.358, 0.72, 20.471], [-0.337, 6.999, 24.188], [1.412, 9.583, 23.091], [3.165, 5.739, 22.608], [4.855, 8.587, 19.419], [1.414, 9.807, 20.841], [6.545, 7.293, 18.946], [6.656, 1.749, 24.188], [8.416, 8.145, 24.62], [4.905, 4.505, 20.898], [8.394, 5.974, 17.122], [-0.49, 2.112, 18.943], [0.793, 3.796, 16.928], [3.346, 10.007, 18.99], [7.45, 8.819, 15.209], [10.322, 9.103, 12.117], [7.568, 4.104, 14.087], [1.165, 9.658, 14.309], [1.753, 7.642, 17.181], [5.64, 1.947, 13.638], [1.293, 3.345, 19.043], [9.629, 4.714, 16.758], [6.678, 2.091, 18.886], [4.954, 1.88, 20.729], [8.363, 1.86, 20.826], [1.643, 3.943, 14.852], [8.953, 1.71, 12.298], [6.171, 5.102, 14.314], [8.711, 2.288, 14.71], [0.142, 7.456, 19.444], [10.066, 1.013, 15.862], [5.639, 9.658, 14.193], [0.136, 2.713, 13.789], [3.0, 6.406, 17.374], [1.186, 0.437, 15.629], [2.259, 1.792, 15.274], [2.952, 5.453, 15.916]]}, "run_times": ["melt and quench of 2 cells with the learned potential PET-MAD, 64 runs (170 atoms): 2,502 to 6,261 s each on 4 vCPUs (AMD EPYC, Intel Xeon).", "r²SCAN relaxation, 128 runs (170 atoms): 121 to 1,230 s each on 16 vCPUs (AMD EPYC, Intel Xeon).", "HSE06 single point, 4 runs (170 atoms): 420 to 879 s each on 16 vCPUs (AMD EPYC)."]}